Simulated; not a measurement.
{"formula": "Pd2P2O7", "space_group": "C2/c", "property": "band gap under pressure", "method": {"name": "r²SCAN, from cells of slightly less and more volume with the shape and atoms relaxed, at 0 K", "program": "dft", "known_error": "In our tests of r²SCAN on nine mostly stiff crystals without moments, the gap's dE/d ln V was on average 1.0 eV from the measured one and its dE/dP 7 meV per GPa, though a soft crystal's error per GPa can be many times that."}, "notes": ["The remaining notes are on the crystal's structure and ground state.", "In our tests on compounds of Rh, Ir, Pd, Pt or Au with oxygen or a halogen, the gap in r²SCAN was typically 30 to 50% narrower than HSE06's, which may itself be too wide."], "caution": "The crystal's structure or ground state is in some doubt; see the notes after the results.", "values": {"gap_slope_with_pressure_meV_per_GPa": 26.7, "gap_slope_with_log_volume_eV": -1.39, "least_direct_gap_slope_with_log_volume_eV": -1.03, "hydrostatic_bulk_modulus_GPa": 52.1}, "structure": {"cell": {"a": 13.193, "b": 5.321, "c": 8.016, "beta": 97.72}, "sites": [["Pd", "4a", 0, 0, 0], ["Pd", "4c", 0.25, 0.25, 0], ["P", "8f", 0.1094, 0.3758, 0.2686], ["O", "4e", 0, 0.5136, 0.25], ["O", "8f", 0.1116, 0.2509, 0.0917], ["O", "8f", 0.1129, 0.1894, 0.4113], ["O", "8f", 0.1902, 0.424, 0.788]], "relaxed_in": "r²SCAN", "starting_structure": "a calculated one from the Materials Project"}, "ground_state": {"method": "r²SCAN", "program": "dft", "energy_above_hull_meV_per_atom": 0, "band_gap_eV": 1.17, "magnetic_order": "none"}, "notes_on_the_results": {"notes": ["With 2% less and more volume (steps of 0.02 in ln V), and the shape and atoms relaxed, the pressure changes by +1.05 and −1.04 GPa, which is a bulk modulus of 52.1 GPa. Each 1% of volume changes a by 0.00%, b by 1.16% and c by −0.09%, and the angles too.", "The r²SCAN gap changes by +27 meV when squeezed and by −29 meV when stretched, so dE/d ln V is −1.39 eV and dE/dP is 26.7 meV per GPa.", "The least direct gap changes by +20 meV when squeezed and by −21 meV when stretched, so its dE/d ln V is −1.03 eV and its dE/dP is 19.7 meV per GPa.", "The remaining notes are on the crystal's structure and ground state.", "Learned potentials relaxed some other structures of this formula and put them higher, and DFT didn't calculate them, so one may still be lower."]}, "run_times": {"this_property": ["r²SCAN relaxation in a fixed cell, 9 runs (22 atoms, 162 k-points): from 18 s (4 steps) to 32 s (6 steps) on 16 vCPUs, summing to 3.8 min.", "r²SCAN single point with band energies, 3 runs (22 atoms, 36 k-points, bands at 55 k-points): 7 to 10 s each on 16 vCPUs (AMD EPYC), summing to 26 s.", "Together these used 68 vCPU-minutes."]}}